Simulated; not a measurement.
{"formula": "Sc5Te8", "space_group": "C2/m", "property": "plasma frequency and Fermi velocity", "method": {"name": "r²SCAN+rVV10", "program": "The DFT code and BoltzTraP2 26.3.1", "known_error": "In our tests on 28 metals, its plasma frequencies missed the measured ones by 13% in the median and were mostly too high, most of all in the magnets Fe and FeSn, at 1.7 and 2.6 times the measured."}, "notes": ["BoltzTraP2 interpolated the bands from 165 irreducible k-points. The sums over the Fermi surface are at 300 K, without spin–orbit coupling. The plasma frequency is Drude's, unscreened. All electrons are taken to have one mean free path λ, which isn't calculated. Correlations that make electrons heavier are left out."], "values": {"plasma_frequency_eV": 2.22, "rms_fermi_velocity_1e5_m_per_s": 4.46, "resistivity_times_mean_free_path_1e-16_ohm_m2": 47.2, "lowest_plasma_frequency_eV": 1.75, "highest_plasma_frequency_eV": 2.44, "resistivity_times_mean_free_path_along_best_axis_1e-16_ohm_m2": 38.7, "resistivity_times_mean_free_path_along_worst_axis_1e-16_ohm_m2": 79.7}, "structure": {"cell": {"a": 13.541, "b": 8.198, "c": 9.709, "beta": 133.4}, "sites": [["Sc", "2a", 0, 0, 0], ["Sc", "4h", 0, 0.263, 0.5], ["Sc", "4i", 0.2637, 0, 0.0094], ["Te", "4i", 0.0344, 0, 0.3295], ["Te", "4i", 0.4525, 0, 0.6658], ["Te", "8j", 0.2073, 0.2479, 0.1699]], "relaxed_in": "r²SCAN+rVV10", "starting_structure": "a calculated one from the Alexandria database"}, "ground_state": {"method": "r²SCAN+rVV10", "program": "dft", "energy_above_hull_meV_per_atom": 29, "magnetic_order": "none"}, "notes_on_the_results": {"notes": ["The plasma frequency is 2.44 eV along b, 2.39 at 4° from the normal to the ab plane and 1.75 at 4° from a, with a root mean square of 2.22.", "The resistivity times λ is 38.7 × 10⁻¹⁶ Ω m² along b, 39.8 at 3° from the normal to the ab plane and 79.7 at 3° from a, with a harmonic mean of 47.2."]}, "run_times": {"this_property": ["r²SCAN+rVV10 single point with band energies, 3 runs (13 atoms, 108 k-points): from 15 s (bands at 60 k-points) to 28 s (bands at 320 k-points) on 16 vCPUs (AMD EPYC), summing to 66 s.", "BoltzTraP2, band interpolation and Boltzmann transport, 2 runs (13 atoms, 3 bands): 3 s (165 irreducible k-points) and 4 s (60 irreducible k-points) on 4 vCPUs (Intel Xeon).", "Together these used 18 vCPU-minutes."]}}